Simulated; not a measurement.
{"step": "MoOBr4* → MoOBr3* + Br*", "face": "Mo(321)", "about": "Part of a network of reactions for the thermal atomic layer deposition of Mo on itself. The slab was cut from the crystal at rev-vdW-DF2's lattice (a = 3.149 Å), and is 8.2 Å thick, with its lowest 45% of atoms held. It has narrow (110) terraces, between close-packed steps. In rev-vdW-DF2's tests of this slab with Cl, CO and an adatom, a finer k-mesh than the energies' moved an energy of adsorption by up to 0.02 eV (0.9%), a wider cell (where the site was the same) by 0.010 eV (0.5%), and more held layers by 0.007 eV (0.4%), where the percentages are of those energies' mean size.", "method": "Plane-wave PAW DFT in our DFT code. rev-vdW-DF2 made the structures and vibrations, from starts that learned potentials proposed, and r²SCAN+rVV10, optB88-vdW and RPBE are single points on those structures. optB88-vdW is close kin to rev-vdW-DF2, so their agreement shows little, and RPBE has no dispersion, so it binds large fragments too weakly. A star marks what is adsorbed. Each fragment is alone in its cell on a clean face, where a film that grows is crowded and rough. Energies are electronic, with no zero-point energy unless they say so. The slab is Mo66, with its lowest 30 atoms held, in a cell of 1.11 nm² by 25 Å, with a dipole correction. Its k-mesh is 2×2 shifted for structures and 3×3 for energies, which are extrapolated from a Gaussian smearing of 0.2 eV. Each energy had a search for lower electronic states. rev-vdW-DF2's also tested for a magnet, and the other methods have spin only where it found one. Wavenumbers are with the slab held still, so by the reduced mass the stretch of a bond to one of its atoms is too low, by up to about half where that atom is much the lighter. Reactants and products are each at their lowest found, and apart, from runs that aren't among those timed here. Free molecules and solids were relaxed in rev-vdW-DF2 too, in cells and meshes of their own, and each method has one cutoff for them and the slab. Atoms count as bonded within 1.22 times the sum of their covalent radii plus 0.1 Å, and hollows of different stacking aren't told apart.", "search": "The learned potential PET-MAD began 18 scans and 40 guesses with the bonds half made, and refined the lowest, which it also tried at 24 other places. Another learned potential climbed from 32 copies of the lowest tops. DFT tried 3 of the lowest paths, and a lower one may exist. Moves between sites and conformers are taken to be faster than the step. One calculator jumped between all these structures, which is the likely cause of any warning on its trajectory's energy.", "known_errors": ["Against 15 barriers of small molecules on Ru, Rh, Ir and NiAl, derived from measurements (three are those of functionals that match molecular beams, one of them RPBE), the mean absolute error was 0.41 eV (46% of the mean size) in rev-vdW-DF2, 0.50 (55%) in r²SCAN+rVV10, 0.35 (39%) in optB88-vdW and 0.16 (18%) in RPBE. On average rev-vdW-DF2 put the 7 from the gas 0.56 eV (77%) too low, the 5 splittings on the surface 0.29 eV (31%) too low and the 3 recombinations 0.28 eV (22%) too high. In rev-vdW-DF2, 29 differences between them of over 0.2 eV (0.87 on average) were 58% off, and 86% had the right sign. So rev-vdW-DF2 missed our pass mark (0.2 eV and 25%, with differences under 50% off and 85% right in sign). RPBE met it. Trends between faces are barely tested. No measured case had a halogen, a precursor or a large ligand, or was on Mo or a silicide.", "In all 26 whole reactions that were checked against tabulated enthalpies (of metal halides, carbonyls and RuO₄), all four methods put the way from the gaseous precursor to the film too far uphill, by a mean 1.6 to 1.9 eV a molecule (47% to 57% of the mean size). Their spread doesn't show this error, and how it's shared among the steps is unknown.", "A random 162 steps were searched again on PET-MAD alone, about three times as hard and from another seed. In rev-vdW-DF2 its top was over 0.1 eV lower (about 14% of a typical barrier) in 24, and that much higher in 11. Only 10 of the lower ones were converged saddles that lead to the products, and those were at most 0.5 eV lower.", "As a test of the program alone, VASP made r²SCAN+rVV10 single points on the same structures for 1099 steps of smaller fragments without spin. Its barriers differed from our DFT code's by a mean 0.004 eV (0.6% of their mean size), and by at most 0.03."], "outcome": "The top is a saddle that was converged on DFT's forces, with a negative curvature along its mode. DFT relaxations from its two sides gave the structures before and after it. Those could stop at 0.05 eV/Å, so either may be a shelf and no true minimum.", "top_above_the_reactants_eV": {"rev-vdW-DF2": 0.02, "r²SCAN+rVV10": 0.03, "optB88-vdW": 0.01, "RPBE": -0.01, "range": "0.04 eV, of values near zero (0.02 eV without RPBE)"}, "top_above_the_free_molecule_eV": {"rev-vdW-DF2": -6.58, "r²SCAN+rVV10": -7.32, "optB88-vdW": -6.5, "RPBE": -4.46, "range": "2.86 eV, 46% of their mean size (0.82 eV without RPBE)", "signs": "agree"}, "reaction_energy_eV": {"rev-vdW-DF2": -2.44, "r²SCAN+rVV10": -2.63, "optB88-vdW": -2.44, "RPBE": -2.42, "range": "0.21 eV, 8% of their mean size (0.19 eV without RPBE)", "signs": "agree"}, "rates": {"about": "By transition-state theory, at kT/h over the highest in free energy of the top and the two sides, with no tunnelling, diffusion or count of equivalent paths. Where two fragments meet, a constant is per site, and is to be multiplied by both coverages. The adsorbate's atoms vibrate harmonically on a rigid slab, with imaginary modes and those under 50 cm⁻¹ raised to that, which understates the entropy of what is loosely bound.", "°C": [200, 300, 400], "forward": {"rev-vdW-DF2_zero_point_change_to_the_top_eV": 0.0, "rev-vdW-DF2_prefactor_over_the_top_at_300_°C_per_s": "1.5e+12", "log10_rate_constant_per_s": {"rev-vdW-DF2": [12.0, 12.0, 12.0], "r²SCAN+rVV10": [11.9, 12.0, 12.0], "optB88-vdW": [12.1, 12.1, 12.1], "RPBE": [12.3, 12.3, 12.3], "range": [0.4, 0.3, 0.3], "range_without_RPBE": [0.2, 0.1, 0.1]}}, "backward": {"rev-vdW-DF2_zero_point_change_to_the_top_eV": 0.0, "rev-vdW-DF2_prefactor_over_the_top_at_300_°C_per_s": "1.9e+12", "log10_rate_constant_per_s": {"rev-vdW-DF2": [-13.9, -9.3, -6.1], "r²SCAN+rVV10": [-16.0, -11.0, -7.6], "optB88-vdW": [-13.7, -9.2, -6.0], "RPBE": [-13.4, -8.9, -5.7], "range": [2.6, 2.1, 1.9], "range_without_RPBE": [2.3, 1.8, 1.6]}}, "from_the_gas": {"about": "Of an ideal gas that is trapped at every collision, and then either leaves or takes this step, on 15 sites a nm².", "collisions_per_site_and_s_at_10_Pa": [3900.0, 3500.0, 3300.0], "log10_chance_per_collision": {"rev-vdW-DF2": [0.0, 0.0, 0.0], "r²SCAN+rVV10": [0.0, 0.0, 0.0], "optB88-vdW": [0.0, 0.0, 0.0], "RPBE": [0.0, 0.0, 0.0], "range": [0.0, 0.0, 0.0], "range_without_RPBE": [0.0, 0.0, 0.0]}}}, "in_rev-vdW-DF2": {"apart": {"MoOBr4*": "Mo to 3 Mo; Br to 3 Mo (×2); Br to 2 Mo; O to 2 Mo", "MoOBr3*": "Mo to 5 Mo; Br to 1 Mo; Br to 3 Mo; Br to 2 Mo; O to 2 Mo", "Br*": "Br to 2 Mo"}, "along_the_path": {"before": {"eV_against_the_top_on_the_structures_mesh": -0.02, "parting_Mo1–Br2_Å": 3.13, "bonded": "Mo to 4 Mo; Br to 3 Mo; Br to 2 Mo (×2); O to 2 Mo"}, "top": {"eV_against_the_top_on_the_structures_mesh": 0.0, "parting_Mo1–Br2_Å": 3.46, "bonded": "Mo to 4 Mo; Br to 3 Mo; Br to 2 Mo (×2); O to 2 Mo"}, "after": {"eV_against_the_top_on_the_structures_mesh": -0.61, "parting_Mo1–Br2_Å": 4.18, "bonded": "Mo to 4 Mo; Br to 3 Mo; Br to 2 Mo (×2); O to 2 Mo"}}, "at_the_top": {"bonds_to_the_slab_Å": {"Mo1–Mo(s)": [2.56, 2.57, 3.11, 3.4], "Br2–Mo(s)": [2.67, 2.74, 2.87], "Br3–Mo(s)": [2.72, 2.72], "Br5–Mo(s)": [2.61, 2.72], "O6–Mo(s)": [2.0, 2.15]}, "own_bonds_Å": {"Mo1–Br3": 2.64, "Mo1–Br4": 2.5, "Mo1–Br5": 2.75, "Mo1–O6": 1.98}, "bader_charge_e": -1.95, "bader_charges_e": {"Mo1": 1.01, "Br2": -0.5, "Br3": -0.47, "Br4": -0.5, "Br5": -0.46, "O6": -1.04}, "work_function_eV": {"clean": 4.45, "with_it": 5.03}, "d_band_centre_of_the_bonded_atoms_when_clean_eV": -0.18, "largest_move_of_a_slab_atom_Å": 0.32, "wavenumbers_cm-1": "29i 35 50 52 65 84 98 103 113 130 135 138 162 201 251 285 463 501", "structure_Å": "Mo1 0.00 0.00 1.69; Br2 -3.38 -0.54 1.21; Br3 0.38 -2.60 1.44; Br4 -1.13 -0.45 3.88; Br5 0.07 2.66 2.40; O6 1.95 0.34 1.61; Mo(s) -1.90 0.92 -0.59; Mo(s) 0.02 -0.94 -0.69; Mo(s) 1.14 1.66 0.11; Mo(s) 2.95 -0.47 0.07; Mo(s) -2.92 -1.51 -1.45; Mo(s) -5.00 -2.30 0.01; Mo(s) 2.02 -2.89 -0.71; Mo(s) -0.98 3.29 0.10"}}, "notes": ["No barrier was sought between the gas and its adsorbed state."], "run_times": ["a search for a fragment's poses with the learned potential PET-MAD (72 atoms): 682 s on 16 vCPUs (AMD EPYC).", "a search for a step's saddles with the learned potential PET-MAD (72 atoms): 1,254 s on 16 vCPUs (AMD EPYC).", "rev-vdW-DF2 search for a saddle and its ends in our DFT code, with the learned potential PET-MAD choosing the steps (72 atoms): 1,139 s on 16 vCPUs (AMD EPYC).", "rev-vdW-DF2 relaxation of a slab in our DFT code (66 atoms): 29 s on 16 vCPUs (AMD EPYC).", "rev-vdW-DF2 single point on a slab in our DFT code, with a search for lower electronic states, 3 runs (66 to 72 atoms): 16 to 508 s each on 16 vCPUs (AMD EPYC, Intel Xeon).", "r²SCAN+rVV10 single point on a slab in our DFT code, with a search for lower electronic states, 2 runs (66 to 72 atoms): 117 to 684 s each on 16 vCPUs (AMD EPYC, Intel Xeon).", "optB88-vdW single point on a slab in our DFT code, with a search for lower electronic states, 2 runs (66 to 72 atoms): 36 to 71 s each on 16 vCPUs (AMD EPYC).", "RPBE single point on a slab in our DFT code, with a search for lower electronic states, 2 runs (66 to 72 atoms): 34 to 42 s each on 16 vCPUs (AMD EPYC).", "searches for saddles and their ends with a learned potential, and not DFT (72 atoms): 27 s on one shared H100.", "rev-vdW-DF2 force constants of an adsorbate by finite differences in our DFT code (72 atoms): 635 s on 16 vCPUs (Intel Xeon)."]}